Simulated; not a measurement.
{"formula": "Ca3PbBr6Cl2", "space_group": "C2/m", "property": "refractive index and optical absorption", "method": {"name": "r²SCAN with spin–orbit coupling, by independent particles, with the shift that would give HSE06's gap without the coupling, and without excitons, local fields or phonons", "program": "dft", "known_error": "In our tests it missed 15 measured gaps of compounds of Tl, Pb or Bi by 0.4 eV on average, mostly too low, and eight refractive indices were 4% too high."}, "notes": ["Each transition is smeared by 0.1 eV, which limits how well an onset is placed.", "In our tests on five halides of Tl or Pb, HSE06's gap with the coupling was 0.4 to 1.0 eV narrower than the measured one.", "The remaining notes are on the crystal's structure and ground state.", "Without spin–orbit coupling, the gap in r²SCAN+rVV10 of a halide of Tl or Pb is typically about 10% too narrow.", "With spin–orbit coupling a gap in r²SCAN+rVV10 is usually too narrow, so it needn't be nearer the real one than the gap without."], "structure": {"cell": {"a": 14.405, "b": 8.402, "c": 6.266, "beta": 94.19}, "sites": [["Ca", "2a", 0, 0, 0], ["Ca", "4f", 0.25, 0.25, 0.5], ["Pb", "2d", 0, 0.5, 0.5], ["Br", "4i", 0.3337, 0, 0.7578], ["Br", "8j", 0.0946, 0.2426, 0.7676], ["Cl", "4i", 0.1638, 0, 0.2704]], "relaxed_in": "r²SCAN+rVV10", "starting_structure": "a calculated one from the Alexandria database"}, "values": {"refractive_index_at_long_wavelengths": 1.9, "electronic_permittivity": 3.59, "refractive_index_at_589_nm": 1.96, "refractive_index_at_589_nm_by_polarisation": {"at 22° from c": 1.92, "at 18° from a": 1.97, "along b": 1.97}, "birefringence_at_long_wavelengths": 0.042, "birefringence_at_589_nm": 0.047, "abbe_number": 20, "onset_of_direct_absorption_at_1_per_μm_eV": 4.0, "onset_above_band_gap_eV": 0.15, "onset_of_direct_absorption_at_10_per_μm_eV": 4.14, "direct_absorption_at_589_nm_per_μm": 0, "efficiency_of_an_ideal_solar_cell_0.5_μm_thick_by_direct_absorption_percent": 0.0}, "ground_state": {"method": "r²SCAN+rVV10", "program": "dft", "energy_above_hull_meV_per_atom": 36, "magnetic_order": "none"}, "notes_on_the_results": {"notes": ["Every transition is moved up by 0.48 eV, which without the coupling would make the least direct gap 4.62 eV, as in HSE06. The coupling narrows r²SCAN's least direct gap by 0.62 eV, to 3.52 eV, which the shift makes 4.00 eV. It narrows r²SCAN's band gap by 0.73 eV, and the same change turns the 4.58 eV in HSE06 into 3.85 eV.", "All polarisations reach 1 per μm together, at 4.00 eV.", "Up to 11 eV, the mean ε₂, smoothed by 0.1 eV, has peaks of 2.8 at 4.3 eV, 3.2 at 5.4 eV, 4.6 at 7.1 eV and 3.7 at 9.1 eV.", "Without the coupling, by the same functional and shift, absorption would reach 1 per μm at 4.70 eV, which is 0.12 eV above its band gap of 4.58 eV; the spread between polarisations would be 0.35 eV; the index at 589 nm would be 1.93; the Abbe number would be 24.5; a film's efficiency would be 0.0%."]}, "run_times": {"this_property": ["r²SCAN single point, 2 runs (12 atoms): 10 s (24 k-points) and 21 s (120 k-points) on 4 vCPUs (Intel Xeon).", "r²SCAN single point with band energies (12 atoms, 24 k-points, bands at 78 k-points): 20 s on 16 vCPUs (Intel Xeon).", "r²SCAN single point with band energies (12 atoms, 24 k-points, bands at 30 k-points): 26 s on 4 vCPUs (Intel Xeon).", "HSE06 single point with band energies (12 atoms, 18 k-points, bands at 5 k-points): 39 s on 16 vCPUs (Intel Xeon).", "r²SCAN+SOC single point with band energies (12 atoms, 24 k-points, with a search for the band edges over many further k-points): 20 s on 16 vCPUs (Intel Xeon).", "r²SCAN+SOC single point with independent-particle optics (12 atoms, 36 k-points, 972-point k-mesh for the optics, 262 bands): 8.7 min on 16 vCPUs (Intel Xeon).", "r²SCAN single point with independent-particle optics (12 atoms, 36 k-points, 972-point k-mesh for the optics, 131 bands): 74 s on 16 vCPUs (Intel Xeon).", "r²SCAN single point with independent-particle optics (12 atoms, 48 k-points, 12-point k-mesh for the optics, 131 bands, k·p interpolation between the k-points): 92 s on 4 vCPUs (Intel Xeon).", "Together these used 3.2 vCPU-hours."]}}